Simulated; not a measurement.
{"formula": "La4PdPt2", "space_group": "C2/m", "property": "relaxed structure and formation energy", "method": {"name": "r²SCAN", "program": "our DFT code", "known_error": "On alloys and other crystals with few anions or none in our tests, it missed measured formation enthalpies by 0.05 eV per atom and volumes by 1.5% on average. Its competing phases and elements may have used any of our builds. Put on one zero, their energies agreed within 0.13 meV per atom in nine of ten, but about one magnetic run in fifty ended in another state."}, "notes": ["A learned potential took the relaxation's first steps, and DFT finished it. No distortion of lower symmetry was looked for, except any that an order of spins or orbitals brings, so the crystal may be unstable against one.", "The values with spin–orbit coupling rest on a further run, with no atom moved. All the others leave it out. In our tests on six compounds, our DFT code and VASP differed by 0.01 eV per atom on average in the coupling's effect on the formation energy.", "The hull is built from a list of measured and predicted phases of these elements, in the same method. Most of those were relaxed by a learned potential and then loosely by DFT, which in a few left the potential's cell as it was.", "In our tests the cohesive energies of 22 transition metals missed by 0.4 eV per atom on average, and a compound carries its elements' errors in proportion.", "The states at the Fermi level are averaged over about 0.1 eV.", "A label such as La1 counts that element's sites, in the structure's order.", "The formation energy is relative to double hcp La, fcc Pd (ferromagnetic in r²SCAN, unlike the real metal; the moments lower that metal by about 10 meV per Pd atom) and fcc Pt.", "Our list of phases has no other structure of this formula, so none was compared."], "values": {"formation_energy_eV_per_atom": -0.944, "energy_above_hull_meV_per_atom": 59, "cohesive_energy_eV_per_atom": 5.4, "band_gap_eV": 0.0, "states_at_fermi_level_per_eV_per_atom": 0.62, "unenhanced_sommerfeld_coefficient_mJ_per_K2_per_mol_of_atoms": 1.47, "density_g_per_cm3": 8.3, "volume_Å3_per_atom": 30.07, "magnetic_order": "none", "formation_energy_with_spin_orbit_eV_per_atom": -0.924, "band_gap_with_spin_orbit_eV": 0.0, "states_at_fermi_level_with_spin_orbit_per_eV_per_atom": 0.66, "dimensions_of_bonding": 3, "is_polar": false, "nearest_neighbours_Å": {"Pd–Pt": 2.94, "La–Pt": 2.95}, "neighbours": {"La1": "3 Pt (2 at 2.95 and 1 at 2.96 Å), 1 Pd at 3.22 Å and 5 La (2 at 3.88, 1 at 3.95 and 2 at 4.00 Å)", "La2": "3 Pt (2 at 2.96 and 1 at 3.07 Å), 2 Pd at 3.02 Å and 3 La (1 at 3.95 and 2 at 4.00 Å)", "Pd": "2 Pt at 2.94 Å and 6 La (4 at 3.02 and 2 at 3.22 Å)", "Pt": "1 Pd at 2.94 Å and 6 La (2 at 2.95, 3 at 2.96 and 1 at 3.07 Å)"}, "lowest_mixture_of_other_formulas": [{"formula": "La2PdPt", "space_group": "P2_1/m", "share_of_atoms": 0.571, "formation_energy_eV_per_atom": -1.068, "structure_is_from": "Alexandria"}, {"formula": "La7Pt3", "space_group": "P6_3mc", "share_of_atoms": 0.318, "formation_energy_eV_per_atom": -0.844, "structure_is_from": "the Materials Project"}, {"formula": "La4Pt3", "space_group": "R-3c", "share_of_atoms": 0.111, "formation_energy_eV_per_atom": -1.126, "structure_is_from": "Alexandria"}], "energy_above_that_mixture_meV_per_atom": 59}, "structure": {"cell": {"a": 14.749, "b": 4.387, "c": 7.407, "beta": 118.56}, "sites": [["La", "4i", 0.1453, 0, 0.7856], ["La", "4i", 0.3875, 0, 0.6931], ["Pd", "2a", 0, 0, 0], ["Pt", "4i", 0.2268, 0, 0.236]], "relaxed_in": "r²SCAN", "before_relaxation": {"source": "a calculated one from the Alexandria database", "space_group": "C2/m", "cell": {"a": 14.77, "b": 4.393, "c": 7.428, "beta": 118.46}, "sites": [["La", "4i", 0.1425, 0, 0.7868], ["La", "4i", 0.3851, 0, 0.6928], ["Pd", "2a", 0, 0, 0], ["Pt", "4i", 0.2302, 0, 0.238]]}}, "notes_on_the_results": {"notes": ["No lower state came from starting with parallel or opposed spins."]}, "run_times": {"relaxation_and_ground_state": ["The learned potential PET-MAD, first guess at the structure, which DFT may not use (7 atoms): 12 s on 4 vCPUs (Intel Xeon).", "Our DFT code, r²SCAN single point, 4 runs (7 atoms): from 13 s (192 k-points, light settings) to 25 s (48 k-points, spin-polarised) on 4 vCPUs (AMD EPYC), summing to 71 s.", "Our DFT code, r²SCAN single point, 9 runs: from 10 s to 42 s (both of those: 7 atoms, 200 k-points, spin-polarised, light settings) on 16 vCPUs, summing to 3.0 min.", "Our DFT code, r²SCAN relaxation (7 atoms, 200 k-points, 8 steps): 18 s on 16 vCPUs (AMD EPYC).", "Our DFT code, r²SCAN single point with band energies (7 atoms, 225 k-points, bands at 335 k-points): 17 s on 16 vCPUs (AMD EPYC).", "Our DFT code, r²SCAN single point with density of states (7 atoms, 108 k-points, 864-point k-mesh for the density of states): 18 s on 16 vCPUs (AMD EPYC).", "Our DFT code, r²SCAN+SOC single point with density of states (7 atoms, 108 k-points, 864-point k-mesh for the density of states): 55 s on 16 vCPUs (AMD EPYC).", "Together these used 82 vCPU-minutes."]}}